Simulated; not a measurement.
{"material": "amorphous Al₀.₆P₀.₄O₁.₉ on GaN", "family": "amorphous insulators on GaN and silicon carbide", "design": {"channel": "GaN", "host": "Al", "guest": "P", "share": 0.4, "nitrogen": 0}, "what": "one periodic stack of amorphous Al₀.₆P₀.₄O₁.₉ and GaN(0001), with two interfaces", "formula": "Al25Ga120H18N120O89P17", "method": "Quenched from the melt with the learned potential PET-MAD, and partly relaxed in r²SCAN with the channel's inner planes held. The barriers use this stack's line-up, HSE06 edges for the channel, and dielectric-dependent PBE0 edges for the vibrating glass. The channel is two mirrored halves, whose backs are capped with hydrogen and face each other across a gap.", "check_against_measurements": {"summary": "Barriers for holes were compared with 18 photoemission values from three groups, mostly of simple oxides on GaN. A change of insulator within one group's values was 0.63 eV off, against 1.03 eV for predicting no change, but among the metal oxides alone it was hardly better than predicting no change. Barriers for electrons failed the same check (1.6 eV off, no better than no change), and oxynitrides, the interface's own dipole and the other properties are unchecked.", "properties": {"barrier for holes": {"bar": "missed, with an error in a change of 0.63 eV, where 0.5 was allowed and predicting no change gives 1.03", "least_change_taken_as_resolved": "0.65 eV"}}, "failed": {"barrier for electrons": "an error in a change of 1.63 eV, against a bar of 0.50 and 1.60 for predicting no change"}}, "known_limit": "Against 12 measured cases on GaN and SiC, ten of this method's conduction edges were within about 0.8 eV, as often high as low. MgO's was about 3 eV too low, and that of an oxide of Al and Ti 1.5 eV too high. So a change in the barrier for electrons between insulators was no better than predicting none.", "caveats": ["By our own rule, a cell is partly crystallised if its cations' strongest Bragg peak is over half a perfect crystal's. Glassy ones have 0.15 to 0.4 of it, and some lie between.", "The hybrid's gaps of these glasses can miss those of real films by about 2 eV either way. Silica's is 9.9 eV against a measured 8.9 (Afanas'ev and Stesmans, 2000), and MgO's barriers on GaN are 2.3 eV for holes and 0.1 for electrons, against a measured 1.2 and 2.8 (Supardan and colleagues, 2019)."], "against_photoemission": "This very pair wasn't compared. In the check's Al₂O₃ on GaN, the insulator's conduction edge over the channel's valence edge is 0.13 eV above the median of 3 series of measurements (whose values span 0.8 eV), and the barrier for holes is within 0.1 eV of the median of 2 series of measurements (whose values span 0.8 eV). In the check's Al₀.₆₄Ti₀.₃₆O₁.₆₈ on GaN, the insulator's conduction edge over the channel's valence edge is 1.55 eV above one group's measured value, and the barrier for holes is 0.66 eV above one group's measured value. This design may miss by another amount.", "quench_ps": 13.8, "partly_crystallised": false, "strongest_bragg_peak_of_the_cations": 0.219, "barriers_ev": {"electrons": 3.343, "holes": 2.115}, "r2scan_gap_at_one_k_point_ev": 1.507, "largest_force_left_ev_angstrom": 0.05, "structure_from_learned_potential": {"lattice_angstrom": [[9.567, 5.524, 0.0], [-9.567, 5.524, 0.0], [0.0, 0.0, 47.769]], "sites_fractional": [["Ga", 0.0136, 0.5158, 0.589], ["Ga", 0.1761, 0.8377, 0.5841], ["Ga", 0.9931, 0.9921, 0.5892], ["Ga", 0.1592, 0.328, 0.5909], ["Ga", 0.3507, 0.669, 0.5903], ["Ga", 0.3368, 0.17, 0.5873], ["Ga", 0.5046, 0.5057, 0.5872], ["Ga", 0.663, 0.8368, 0.588], ["Ga", 0.5052, 0.0043, 0.5847], ["Ga", 0.6735, 0.3358, 0.5838], ["Ga", 0.8342, 0.6663, 0.5842], ["Ga", 0.8382, 0.1625, 0.5879], ["N", 0.1793, 0.6713, 0.574], ["N", 0.3392, 0.0086, 0.5726], ["N", 0.1651, 0.1614, 0.576], ["N", 0.3321, 0.4933, 0.5753], ["N", 0.4995, 0.8383, 0.5722], ["N", 0.5043, 0.3368, 0.5745], ["N", 0.6689, 0.6696, 0.5731], ["N", 0.8347, 0.9961, 0.5734], ["N", 0.6731, 0.1709, 0.5727], ["N", 0.8404, 0.5022, 0.5734], ["N", 0.0045, 0.8333, 0.5737], ["N", 0.9996, 0.3401, 0.5755], ["Ga", 0.1687, 0.6663, 0.5334], ["Ga", 0.3345, 0.0016, 0.5323], ["Ga", 0.1658, 0.1659, 0.5341], ["Ga", 0.3323, 0.4989, 0.5341], ["Ga", 0.4992, 0.8328, 0.5325], ["Ga", 0.4999, 0.3339, 0.5329], ["Ga", 0.6663, 0.6674, 0.5327], ["Ga", 0.8332, 0.999, 0.5331], ["Ga", 0.6679, 0.1667, 0.5323], ["Ga", 0.8354, 0.5004, 0.5325], ["Ga", 0.0008, 0.8345, 0.5328], ["Ga", 1.0, 0.3346, 0.5342], ["N", 0.0, 0.5, 0.5196], ["N", 0.1667, 0.8333, 0.5196], ["N", 0.0, 0.0, 0.5196], ["N", 0.1667, 0.3333, 0.5196], ["N", 0.3333, 0.6667, 0.5196], ["N", 0.3333, 0.1667, 0.5196], ["N", 0.5, 0.5, 0.5196], ["N", 0.6667, 0.8333, 0.5196], ["N", 0.5, 0.0, 0.5196], ["N", 0.6667, 0.3333, 0.5196], ["N", 0.8333, 0.6667, 0.5196], ["N", 0.8333, 0.1667, 0.5196], ["Ga", 0.0, 0.5, 0.4786], ["Ga", 0.1667, 0.8333, 0.4786], ["Ga", 0.0, 0.0, 0.4786], ["Ga", 0.1667, 0.3333, 0.4786], ["Ga", 0.3333, 0.6667, 0.4786], ["Ga", 0.3333, 0.1667, 0.4786], ["Ga", 0.5, 0.5, 0.4786], ["Ga", 0.6667, 0.8333, 0.4786], ["Ga", 0.5, 0.0, 0.4786], ["Ga", 0.6667, 0.3333, 0.4786], ["Ga", 0.8333, 0.6667, 0.4786], ["Ga", 0.8333, 0.1667, 0.4786], ["N", 0.1667, 0.6667, 0.4652], ["N", 0.3333, 1.0, 0.4652], ["N", 0.1667, 0.1667, 0.4652], ["N", 0.3333, 0.5, 0.4652], ["N", 0.5, 0.8333, 0.4652], ["N", 0.5, 0.3333, 0.4652], ["N", 0.6667, 0.6667, 0.4652], ["N", 0.8333, 1.0, 0.4652], ["N", 0.6667, 0.1667, 0.4652], ["N", 0.8333, 0.5, 0.4652], ["N", 0.0, 0.8333, 0.4652], ["N", 1.0, 0.3333, 0.4652], ["Ga", 0.1667, 0.6667, 0.4243], ["Ga", 0.3333, 1.0, 0.4243], ["Ga", 0.1667, 0.1667, 0.4243], ["Ga", 0.3333, 0.5, 0.4243], ["Ga", 0.5, 0.8333, 0.4243], ["Ga", 0.5, 0.3333, 0.4243], ["Ga", 0.6667, 0.6667, 0.4243], ["Ga", 0.8333, 1.0, 0.4243], ["Ga", 0.6667, 0.1667, 0.4243], ["Ga", 0.8333, 0.5, 0.4243], ["Ga", 0.0, 0.8333, 0.4243], ["Ga", 1.0, 0.3333, 0.4243], ["N", 0.0, 0.5, 0.4109], ["N", 0.1667, 0.8333, 0.4109], ["N", 0.0, 0.0, 0.4109], ["N", 0.1667, 0.3333, 0.4109], ["N", 0.3333, 0.6667, 0.4109], ["N", 0.3333, 0.1667, 0.4109], ["N", 0.5, 0.5, 0.4109], ["N", 0.6667, 0.8333, 0.4109], ["N", 0.5, 0.0, 0.4109], ["N", 0.6667, 0.3333, 0.4109], ["N", 0.8333, 0.6667, 0.4109], ["N", 0.8333, 0.1667, 0.4109], ["Ga", 0.0, 0.5, 0.3699], ["Ga", 0.1667, 0.8333, 0.3699], ["Ga", 0.0, 0.0, 0.3699], ["Ga", 0.1667, 0.3333, 0.3699], ["Ga", 0.3333, 0.6667, 0.3699], ["Ga", 0.3333, 0.1667, 0.3699], ["Ga", 0.5, 0.5, 0.3699], ["Ga", 0.6667, 0.8333, 0.3699], ["Ga", 0.5, 0.0, 0.3699], ["Ga", 0.6667, 0.3333, 0.3699], ["Ga", 0.8333, 0.6667, 0.3699], ["Ga", 0.8333, 0.1667, 0.3699], ["N", 0.1667, 0.6667, 0.3565], ["N", 0.3333, 1.0, 0.3565], ["N", 0.1667, 0.1667, 0.3565], ["N", 0.3333, 0.5, 0.3565], ["N", 0.5, 0.8333, 0.3565], ["N", 0.5, 0.3333, 0.3565], ["N", 0.6667, 0.6667, 0.3565], ["N", 0.8333, 1.0, 0.3565], ["N", 0.6667, 0.1667, 0.3565], ["N", 0.8333, 0.5, 0.3565], ["N", 0.0, 0.8333, 0.3565], ["N", 1.0, 0.3333, 0.3565], ["H", 0.3333, 1.0, 0.3351], ["H", 0.1667, 0.1667, 0.3351], ["H", 0.3333, 0.5, 0.3351], ["H", 0.5, 0.8333, 0.3351], ["H", 0.6667, 0.6667, 0.3351], ["H", 0.6667, 0.1667, 0.3351], ["H", 0.8333, 0.5, 0.3351], ["H", 0.0, 0.8333, 0.3351], ["H", 1.0, 0.3333, 0.3351], ["Ga", 0.9974, 0.5077, 0.0006], ["Ga", 0.1686, 0.8426, 0.0002], ["Ga", 0.0035, 0.0079, 0.9982], ["Ga", 0.1711, 0.3407, 0.0002], ["Ga", 0.3347, 0.6746, 0.0036], ["Ga", 0.3357, 0.1695, 0.0001], ["Ga", 0.4987, 0.4998, 0.0006], ["Ga", 0.6618, 0.8362, 0.0028], ["Ga", 0.5025, 0.0055, 0.0023], ["Ga", 0.6716, 0.3383, 0.9974], ["Ga", 0.8299, 0.6711, 0.0009], ["Ga", 0.8334, 0.1651, 0.9964], ["N", 0.1663, 0.6727, 0.014], ["N", 0.3352, 0.0023, 0.0146], ["N", 0.1673, 0.1729, 0.0134], ["N", 0.3368, 0.5072, 0.0141], ["N", 0.5002, 0.838, 0.0161], ["N", 0.5039, 0.3369, 0.0127], ["N", 0.6624, 0.6684, 0.0137], ["N", 0.8337, 0.9991, 0.0131], ["N", 0.6722, 0.1728, 0.0125], ["N", 0.8323, 0.5063, 0.0143], ["N", 0.9992, 0.8385, 0.0125], ["N", 0.0002, 0.3383, 0.0111], ["Ga", 0.1659, 0.6674, 0.0547], ["Ga", 0.3335, 0.0, 0.0548], ["Ga", 0.1666, 0.1671, 0.054], ["Ga", 0.3339, 0.5004, 0.0549], ["Ga", 0.5003, 0.8342, 0.0559], ["Ga", 0.5012, 0.3334, 0.0538], ["Ga", 0.6661, 0.6665, 0.0547], ["Ga", 0.8344, 0.0007, 0.054], ["Ga", 0.6688, 0.1686, 0.0536], ["Ga", 0.8326, 0.5002, 0.0544], ["Ga", 0.9999, 0.8344, 0.0539], ["Ga", 0.9995, 0.3335, 0.0532], ["N", 0.0, 0.5, 0.0678], ["N", 0.1667, 0.8333, 0.0678], ["N", 0.0, 0.0, 0.0678], ["N", 0.1667, 0.3333, 0.0678], ["N", 0.3333, 0.6667, 0.0678], ["N", 0.3333, 0.1667, 0.0678], ["N", 0.5, 0.5, 0.0678], ["N", 0.6667, 0.8333, 0.0678], ["N", 0.5, 0.0, 0.0678], ["N", 0.6667, 0.3333, 0.0678], ["N", 0.8333, 0.6667, 0.0678], ["N", 0.8333, 0.1667, 0.0678], ["Ga", 0.0, 0.5, 0.1087], ["Ga", 0.1667, 0.8333, 0.1087], ["Ga", 0.0, 0.0, 0.1087], ["Ga", 0.1667, 0.3333, 0.1087], ["Ga", 0.3333, 0.6667, 0.1087], ["Ga", 0.3333, 0.1667, 0.1087], ["Ga", 0.5, 0.5, 0.1087], ["Ga", 0.6667, 0.8333, 0.1087], ["Ga", 0.5, 0.0, 0.1087], ["Ga", 0.6667, 0.3333, 0.1087], ["Ga", 0.8333, 0.6667, 0.1087], ["Ga", 0.8333, 0.1667, 0.1087], ["N", 0.1667, 0.6667, 0.1221], ["N", 0.3333, 1.0, 0.1221], ["N", 0.1667, 0.1667, 0.1221], ["N", 0.3333, 0.5, 0.1221], ["N", 0.5, 0.8333, 0.1221], ["N", 0.5, 0.3333, 0.1221], ["N", 0.6667, 0.6667, 0.1221], ["N", 0.8333, 1.0, 0.1221], ["N", 0.6667, 0.1667, 0.1221], ["N", 0.8333, 0.5, 0.1221], ["N", 0.0, 0.8333, 0.1221], ["N", 1.0, 0.3333, 0.1221], ["Ga", 0.1667, 0.6667, 0.1631], ["Ga", 0.3333, 1.0, 0.1631], ["Ga", 0.1667, 0.1667, 0.1631], ["Ga", 0.3333, 0.5, 0.1631], ["Ga", 0.5, 0.8333, 0.1631], ["Ga", 0.5, 0.3333, 0.1631], ["Ga", 0.6667, 0.6667, 0.1631], ["Ga", 0.8333, 1.0, 0.1631], ["Ga", 0.6667, 0.1667, 0.1631], ["Ga", 0.8333, 0.5, 0.1631], ["Ga", 0.0, 0.8333, 0.1631], ["Ga", 1.0, 0.3333, 0.1631], ["N", 0.0, 0.5, 0.1765], ["N", 0.1667, 0.8333, 0.1765], ["N", 0.0, 0.0, 0.1765], ["N", 0.1667, 0.3333, 0.1765], ["N", 0.3333, 0.6667, 0.1765], ["N", 0.3333, 0.1667, 0.1765], ["N", 0.5, 0.5, 0.1765], ["N", 0.6667, 0.8333, 0.1765], ["N", 0.5, 0.0, 0.1765], ["N", 0.6667, 0.3333, 0.1765], ["N", 0.8333, 0.6667, 0.1765], ["N", 0.8333, 0.1667, 0.1765], ["Ga", 0.0, 0.5, 0.2175], ["Ga", 0.1667, 0.8333, 0.2175], ["Ga", 0.0, 0.0, 0.2175], ["Ga", 0.1667, 0.3333, 0.2175], ["Ga", 0.3333, 0.6667, 0.2175], ["Ga", 0.3333, 0.1667, 0.2175], ["Ga", 0.5, 0.5, 0.2175], ["Ga", 0.6667, 0.8333, 0.2175], ["Ga", 0.5, 0.0, 0.2175], ["Ga", 0.6667, 0.3333, 0.2175], ["Ga", 0.8333, 0.6667, 0.2175], ["Ga", 0.8333, 0.1667, 0.2175], ["N", 0.1667, 0.6667, 0.2309], ["N", 0.3333, 1.0, 0.2309], ["N", 0.1667, 0.1667, 0.2309], ["N", 0.3333, 0.5, 0.2309], ["N", 0.5, 0.8333, 0.2309], ["N", 0.5, 0.3333, 0.2309], ["N", 0.6667, 0.6667, 0.2309], ["N", 0.8333, 1.0, 0.2309], ["N", 0.6667, 0.1667, 0.2309], ["N", 0.8333, 0.5, 0.2309], ["N", 0.0, 0.8333, 0.2309], ["N", 1.0, 0.3333, 0.2309], ["H", 0.3333, 1.0, 0.2522], ["H", 0.1667, 0.1667, 0.2522], ["H", 0.3333, 0.5, 0.2522], ["H", 0.5, 0.8333, 0.2522], ["H", 0.6667, 0.6667, 0.2522], ["H", 0.6667, 0.1667, 0.2522], ["H", 0.8333, 0.5, 0.2522], ["H", 0.0, 0.8333, 0.2522], ["H", 1.0, 0.3333, 0.2522], ["O", 0.1482, 0.3932, 0.8937], ["P", 0.5579, 0.1466, 0.6985], ["Al", 0.0045, 0.2697, 0.6534], ["O", 0.5419, 0.7393, 0.617], ["Al", 0.677, 0.1556, 0.6379], ["Al", 0.1666, 0.7028, 0.9478], ["O", 0.7043, 0.52, 0.72], ["O", 0.6978, 0.9044, 0.7453], ["O", 0.3423, 0.678, 0.8706], ["Al", 0.9164, 0.0543, 0.9378], ["P", 0.176, 0.1115, 0.8439], ["O", 0.3107, 0.7827, 0.8281], ["O", 0.5322, 0.9801, 0.9652], ["O", 0.5087, 0.483, 0.6272], ["O", 0.9413, 0.4364, 0.8885], ["O", 0.667, 0.3591, 0.7713], ["O", 0.1281, 0.0574, 0.7021], ["O", 0.9768, 0.7779, 0.6599], ["O", 0.7199, 0.3702, 0.9611], ["Al", 0.1905, 0.0211, 0.9454], ["Al", 0.1697, 0.244, 0.9001], ["O", 0.5037, 0.9364, 0.8588], ["P", 0.3579, 0.8153, 0.861], ["Al", 0.354, 0.014, 0.6396], ["O", 0.9152, 0.6197, 0.8607], ["O", 0.2427, 0.8584, 0.7848], ["O", 0.8538, 0.2951, 0.6526], ["O", 0.2183, 0.3702, 0.7793], ["P", 0.7546, 0.803, 0.8956], ["O", 0.0985, 0.8065, 0.8276], ["P", 0.692, 0.4388, 0.6943], ["O", 0.9039, 0.4077, 0.757], ["O", 0.1956, 0.2181, 0.8658], ["O", 0.0317, 0.9844, 0.8426], ["Al", 0.6849, 0.0037, 0.8605], ["O", 0.2657, 0.8579, 0.8764], ["P", 0.1396, 0.2159, 0.7889], ["O", 0.172, 0.8569, 0.9603], ["O", 0.0053, 0.575, 0.9641], ["O", 0.9871, 0.1543, 0.9077], ["Al", 0.8516, 0.4502, 0.6438], ["O", 0.216, 0.6814, 0.6665], ["O", 0.5627, 0.3932, 0.6758], ["O", 0.9823, 0.2741, 0.8468], ["Al", 0.5475, 0.6447, 0.645], ["O", 0.213, 0.1983, 0.8157], ["O", 0.2903, 0.0758, 0.8493], ["Al", 0.0192, 0.5769, 0.768], ["O", 0.4881, 0.8439, 0.9202], ["O", 0.8223, 0.5066, 0.6764], ["O", 0.9865, 0.1618, 0.7939], ["O", 0.447, 0.394, 0.7444], ["O", 0.8289, 0.8092, 0.7161], ["O", 0.2301, 0.9078, 0.7341], ["O", 0.1915, 0.0405, 0.9092], ["P", 0.8555, 0.7665, 0.6422], ["P", 0.8314, 0.9015, 0.738], ["O", 0.7066, 0.3988, 0.8789], ["Al", 0.9618, 0.2876, 0.8818], ["O", 0.1011, 0.6081, 0.8013], ["O", 0.7548, 0.16, 0.8821], ["O", 0.1717, 0.6527, 0.9157], ["O", 0.375, 0.1811, 0.6287], ["Al", 0.9451, 0.7893, 0.8458], ["Al", 0.8385, 0.5315, 0.9479], ["O", 0.1775, 0.6719, 0.7486], ["O", 0.4929, 0.5071, 0.959], ["O", 0.677, 0.3352, 0.6263], ["Al", 0.8809, 0.1902, 0.8189], ["P", 0.7682, 0.3025, 0.7731], ["O", 0.8694, 0.8047, 0.8786], ["O", 0.2581, 0.9339, 0.6708], ["O", 0.8083, 0.6361, 0.6229], ["Al", 0.3091, 0.0332, 0.885], ["O", 0.4235, 0.1356, 0.7089], ["Al", 0.2479, 0.9998, 0.7029], ["O", 0.4014, 0.6105, 0.6662], ["Al", 0.6161, 0.4678, 0.7531], ["Al", 0.6584, 0.6826, 0.9438], ["O", 0.1442, 0.43, 0.6665], ["Al", 0.6061, 0.9925, 0.7447], ["P", 0.2538, 0.5731, 0.6556], ["O", 0.3177, 0.3197, 0.9234], ["O", 0.3385, 0.7303, 0.9648], ["P", 0.3464, 0.4423, 0.9419], ["O", 0.2109, 0.8682, 0.622], ["O", 0.2258, 0.3948, 0.9631], ["O", 0.3679, 0.5668, 0.925], ["O", 0.85, 0.1245, 0.961], ["O", 0.6802, 0.2963, 0.7067], ["O", 0.4282, 0.8772, 0.7532], ["O", 0.6461, 0.657, 0.9073], ["Al", 0.2748, 0.3191, 0.7479], ["O", 0.981, 0.1534, 0.6821], ["O", 0.9359, 0.6776, 0.7713], ["P", 0.2729, 0.8281, 0.7536], ["O", 0.8054, 0.8748, 0.9258], ["O", 0.8423, 0.7452, 0.8137], ["O", 0.8119, 0.2936, 0.8027], ["O", 0.6995, 0.1564, 0.7598], ["O", 0.5577, 0.14, 0.6666], ["O", 0.0705, 0.2395, 0.6231], ["P", 0.8609, 0.5135, 0.8842], ["P", 0.4893, 0.8417, 0.9506], ["O", 0.722, 0.7302, 0.659], ["O", 0.9423, 0.0638, 0.7316], ["O", 0.1604, 0.2849, 0.7192], ["O", 0.253, 0.5711, 0.6233], ["O", 0.785, 0.6534, 0.9621], ["O", 0.7426, 0.0313, 0.8272], ["O", 0.4761, 0.1315, 0.8963], ["O", 0.9032, 0.898, 0.6242], ["O", 0.6877, 0.6232, 0.7729], ["O", 0.8814, 0.873, 0.768], ["O", 0.8625, 0.5803, 0.913], ["O", 0.6882, 0.8717, 0.8798], ["Al", 0.522, 0.3415, 0.6398], ["O", 0.5905, 0.0392, 0.7101], ["P", 0.18, 0.7579, 0.8116], ["P", 0.8359, 0.7255, 0.7824], ["Al", 0.2484, 0.5716, 0.8995], ["O", 0.763, 0.0822, 0.6213], ["O", 0.1778, 0.1472, 0.7651], ["O", 0.331, 0.1468, 0.9636], ["P", 0.056, 0.1417, 0.7075], ["Al", 0.1224, 0.7554, 0.6504], ["O", 0.0054, 0.5718, 0.6275], ["Al", 0.6422, 0.2252, 0.8875], ["O", 0.5931, 0.7867, 0.9634], ["O", 0.0342, 0.0209, 0.9592], ["O", 0.504, 0.029, 0.623]]}, "structure_after_r2scan": {"lattice_angstrom": [[9.567, 5.524, 0.0], [-9.567, 5.524, 0.0], [0.0, 0.0, 47.769]], "sites_fractional": [["Ga", 0.0087, 0.5105, 0.5892], ["Ga", 0.1723, 0.8333, 0.5843], ["Ga", 0.9915, 0.9897, 0.5897], ["Ga", 0.1549, 0.3231, 0.5908], ["Ga", 0.3466, 0.6635, 0.5902], ["Ga", 0.3346, 0.1666, 0.5874], ["Ga", 0.5029, 0.5035, 0.5876], ["Ga", 0.6598, 0.8356, 0.5885], ["Ga", 0.5014, 0.0001, 0.5846], ["Ga", 0.6715, 0.3328, 0.5843], ["Ga", 0.8316, 0.6641, 0.584], ["Ga", 0.8341, 0.1564, 0.5878], ["N", 0.1757, 0.667, 0.5743], ["N", 0.3355, 0.0046, 0.5727], ["N", 0.1637, 0.1588, 0.576], ["N", 0.3295, 0.4892, 0.5753], ["N", 0.4964, 0.8344, 0.5723], ["N", 0.5025, 0.3338, 0.5748], ["N", 0.6663, 0.6675, 0.5731], ["N", 0.8337, 0.9922, 0.5732], ["N", 0.6697, 0.1676, 0.5728], ["N", 0.8373, 0.4993, 0.5734], ["N", 0.0023, 0.8309, 0.5738], ["N", 0.9957, 0.3353, 0.5756], ["Ga", 0.1683, 0.6658, 0.5335], ["Ga", 0.334, 0.0012, 0.5323], ["Ga", 0.1656, 0.1655, 0.5342], ["Ga", 0.3321, 0.4983, 0.5341], ["Ga", 0.4991, 0.8325, 0.5325], ["Ga", 0.4998, 0.3337, 0.5331], ["Ga", 0.6659, 0.6672, 0.5329], ["Ga", 0.8331, 0.9983, 0.5331], ["Ga", 0.6676, 0.1665, 0.5325], ["Ga", 0.8349, 0.5, 0.5326], ["Ga", 0.0005, 0.8343, 0.5329], ["Ga", 0.9994, 0.334, 0.5342], ["N", 0.0, 0.5, 0.5196], ["N", 0.1667, 0.8333, 0.5196], ["N", 0.0, 0.0, 0.5196], ["N", 0.1667, 0.3333, 0.5196], ["N", 0.3333, 0.6667, 0.5196], ["N", 0.3333, 0.1667, 0.5196], ["N", 0.5, 0.5, 0.5196], ["N", 0.6667, 0.8333, 0.5196], ["N", 0.5, 0.0, 0.5196], ["N", 0.6667, 0.3333, 0.5196], ["N", 0.8333, 0.6667, 0.5196], ["N", 0.8333, 0.1667, 0.5196], ["Ga", 0.0, 0.5, 0.4786], ["Ga", 0.1667, 0.8333, 0.4786], ["Ga", 0.0, 0.0, 0.4786], ["Ga", 0.1667, 0.3333, 0.4786], ["Ga", 0.3333, 0.6667, 0.4786], ["Ga", 0.3333, 0.1667, 0.4786], ["Ga", 0.5, 0.5, 0.4786], ["Ga", 0.6667, 0.8333, 0.4786], ["Ga", 0.5, 0.0, 0.4786], ["Ga", 0.6667, 0.3333, 0.4786], ["Ga", 0.8333, 0.6667, 0.4786], ["Ga", 0.8333, 0.1667, 0.4786], ["N", 0.1667, 0.6667, 0.4652], ["N", 0.3333, 1.0, 0.4652], ["N", 0.1667, 0.1667, 0.4652], ["N", 0.3333, 0.5, 0.4652], ["N", 0.5, 0.8333, 0.4652], ["N", 0.5, 0.3333, 0.4652], ["N", 0.6667, 0.6667, 0.4652], ["N", 0.8333, 1.0, 0.4652], ["N", 0.6667, 0.1667, 0.4652], ["N", 0.8333, 0.5, 0.4652], ["N", 0.0, 0.8333, 0.4652], ["N", 1.0, 0.3333, 0.4652], ["Ga", 0.1667, 0.6667, 0.4243], ["Ga", 0.3333, 1.0, 0.4243], ["Ga", 0.1667, 0.1667, 0.4243], ["Ga", 0.3333, 0.5, 0.4243], ["Ga", 0.5, 0.8333, 0.4243], ["Ga", 0.5, 0.3333, 0.4243], ["Ga", 0.6667, 0.6667, 0.4243], ["Ga", 0.8333, 1.0, 0.4243], ["Ga", 0.6667, 0.1667, 0.4243], ["Ga", 0.8333, 0.5, 0.4243], ["Ga", 0.0, 0.8333, 0.4243], ["Ga", 1.0, 0.3333, 0.4243], ["N", 0.0, 0.5, 0.4109], ["N", 0.1667, 0.8333, 0.4109], ["N", 0.0, 0.0, 0.4109], ["N", 0.1667, 0.3333, 0.4109], ["N", 0.3333, 0.6667, 0.4109], ["N", 0.3333, 0.1667, 0.4109], ["N", 0.5, 0.5, 0.4109], ["N", 0.6667, 0.8333, 0.4109], ["N", 0.5, 0.0, 0.4109], ["N", 0.6667, 0.3333, 0.4109], ["N", 0.8333, 0.6667, 0.4109], ["N", 0.8333, 0.1667, 0.4109], ["Ga", 0.0, 0.5, 0.3699], ["Ga", 0.1667, 0.8333, 0.3699], ["Ga", 0.0, 0.0, 0.3699], ["Ga", 0.1667, 0.3333, 0.3699], ["Ga", 0.3333, 0.6667, 0.3699], ["Ga", 0.3333, 0.1667, 0.3699], ["Ga", 0.5, 0.5, 0.3699], ["Ga", 0.6667, 0.8333, 0.3699], ["Ga", 0.5, 0.0, 0.3699], ["Ga", 0.6667, 0.3333, 0.3699], ["Ga", 0.8333, 0.6667, 0.3699], ["Ga", 0.8333, 0.1667, 0.3699], ["N", 0.1667, 0.6667, 0.3565], ["N", 0.3333, 1.0, 0.3565], ["N", 0.1667, 0.1667, 0.3565], ["N", 0.3333, 0.5, 0.3565], ["N", 0.5, 0.8333, 0.3565], ["N", 0.5, 0.3333, 0.3565], ["N", 0.6667, 0.6667, 0.3565], ["N", 0.8333, 1.0, 0.3565], ["N", 0.6667, 0.1667, 0.3565], ["N", 0.8333, 0.5, 0.3565], ["N", 0.0, 0.8333, 0.3565], ["N", 1.0, 0.3333, 0.3565], ["H", 0.3333, 1.0, 0.3351], ["H", 0.1667, 0.1667, 0.3351], ["H", 0.3333, 0.5, 0.3351], ["H", 0.5, 0.8333, 0.3351], ["H", 0.6667, 0.6667, 0.3351], ["H", 0.6667, 0.1667, 0.3351], ["H", 0.8333, 0.5, 0.3351], ["H", 0.0, 0.8333, 0.3351], ["H", 1.0, 0.3333, 0.3351], ["Ga", 0.995, 0.5045, 0.0008], ["Ga", 0.167, 0.8396, 0.9998], ["Ga", 0.0012, 0.0046, 0.9984], ["Ga", 0.1689, 0.3375, 0.0004], ["Ga", 0.3325, 0.672, 0.0035], ["Ga", 0.333, 0.1664, 0.9999], ["Ga", 0.4964, 0.497, 0.0006], ["Ga", 0.6598, 0.8333, 0.0028], ["Ga", 0.5009, 0.0026, 0.002], ["Ga", 0.669, 0.3345, 0.9976], ["Ga", 0.8282, 0.6676, 0.0007], ["Ga", 0.8311, 0.1619, 0.996], ["N", 0.1646, 0.6704, 0.0139], ["N", 0.3335, 0.9994, 0.0143], ["N", 0.1651, 0.17, 0.0135], ["N", 0.3349, 0.505, 0.014], ["N", 0.4984, 0.8353, 0.016], ["N", 0.5013, 0.3341, 0.0126], ["N", 0.6609, 0.6658, 0.0136], ["N", 0.8319, 0.9966, 0.013], ["N", 0.6703, 0.1691, 0.0125], ["N", 0.8301, 0.5033, 0.0144], ["N", 0.998, 0.8355, 0.0123], ["N", 0.9981, 0.3352, 0.0111], ["Ga", 0.1657, 0.6674, 0.0547], ["Ga", 0.3333, 0.9997, 0.0547], ["Ga", 0.1663, 0.1668, 0.0541], ["Ga", 0.3337, 0.5003, 0.0549], ["Ga", 0.5001, 0.8341, 0.0559], ["Ga", 0.5009, 0.333, 0.0538], ["Ga", 0.666, 0.6662, 0.0547], ["Ga", 0.8341, 0.0005, 0.054], ["Ga", 0.6684, 0.168, 0.0535], ["Ga", 0.8323, 0.5, 0.0545], ["Ga", 0.9997, 0.8339, 0.0538], ["Ga", 0.999, 0.3329, 0.0532], ["N", 0.0, 0.5, 0.0678], ["N", 0.1667, 0.8333, 0.0678], ["N", 0.0, 0.0, 0.0678], ["N", 0.1667, 0.3333, 0.0678], ["N", 0.3333, 0.6667, 0.0678], ["N", 0.3333, 0.1667, 0.0678], ["N", 0.5, 0.5, 0.0678], ["N", 0.6667, 0.8333, 0.0678], ["N", 0.5, 0.0, 0.0678], ["N", 0.6667, 0.3333, 0.0678], ["N", 0.8333, 0.6667, 0.0678], ["N", 0.8333, 0.1667, 0.0678], ["Ga", 0.0, 0.5, 0.1087], ["Ga", 0.1667, 0.8333, 0.1087], ["Ga", 0.0, 0.0, 0.1087], ["Ga", 0.1667, 0.3333, 0.1087], ["Ga", 0.3333, 0.6667, 0.1087], ["Ga", 0.3333, 0.1667, 0.1087], ["Ga", 0.5, 0.5, 0.1087], ["Ga", 0.6667, 0.8333, 0.1087], ["Ga", 0.5, 0.0, 0.1087], ["Ga", 0.6667, 0.3333, 0.1087], ["Ga", 0.8333, 0.6667, 0.1087], ["Ga", 0.8333, 0.1667, 0.1087], ["N", 0.1667, 0.6667, 0.1221], ["N", 0.3333, 1.0, 0.1221], ["N", 0.1667, 0.1667, 0.1221], ["N", 0.3333, 0.5, 0.1221], ["N", 0.5, 0.8333, 0.1221], ["N", 0.5, 0.3333, 0.1221], ["N", 0.6667, 0.6667, 0.1221], ["N", 0.8333, 1.0, 0.1221], ["N", 0.6667, 0.1667, 0.1221], ["N", 0.8333, 0.5, 0.1221], ["N", 0.0, 0.8333, 0.1221], ["N", 1.0, 0.3333, 0.1221], ["Ga", 0.1667, 0.6667, 0.1631], ["Ga", 0.3333, 1.0, 0.1631], ["Ga", 0.1667, 0.1667, 0.1631], ["Ga", 0.3333, 0.5, 0.1631], ["Ga", 0.5, 0.8333, 0.1631], ["Ga", 0.5, 0.3333, 0.1631], ["Ga", 0.6667, 0.6667, 0.1631], ["Ga", 0.8333, 1.0, 0.1631], ["Ga", 0.6667, 0.1667, 0.1631], ["Ga", 0.8333, 0.5, 0.1631], ["Ga", 0.0, 0.8333, 0.1631], ["Ga", 1.0, 0.3333, 0.1631], ["N", 0.0, 0.5, 0.1765], ["N", 0.1667, 0.8333, 0.1765], ["N", 0.0, 0.0, 0.1765], ["N", 0.1667, 0.3333, 0.1765], ["N", 0.3333, 0.6667, 0.1765], ["N", 0.3333, 0.1667, 0.1765], ["N", 0.5, 0.5, 0.1765], ["N", 0.6667, 0.8333, 0.1765], ["N", 0.5, 0.0, 0.1765], ["N", 0.6667, 0.3333, 0.1765], ["N", 0.8333, 0.6667, 0.1765], ["N", 0.8333, 0.1667, 0.1765], ["Ga", 0.0, 0.5, 0.2175], ["Ga", 0.1667, 0.8333, 0.2175], ["Ga", 0.0, 0.0, 0.2175], ["Ga", 0.1667, 0.3333, 0.2175], ["Ga", 0.3333, 0.6667, 0.2175], ["Ga", 0.3333, 0.1667, 0.2175], ["Ga", 0.5, 0.5, 0.2175], ["Ga", 0.6667, 0.8333, 0.2175], ["Ga", 0.5, 0.0, 0.2175], ["Ga", 0.6667, 0.3333, 0.2175], ["Ga", 0.8333, 0.6667, 0.2175], ["Ga", 0.8333, 0.1667, 0.2175], ["N", 0.1667, 0.6667, 0.2309], ["N", 0.3333, 1.0, 0.2309], ["N", 0.1667, 0.1667, 0.2309], ["N", 0.3333, 0.5, 0.2309], ["N", 0.5, 0.8333, 0.2309], ["N", 0.5, 0.3333, 0.2309], ["N", 0.6667, 0.6667, 0.2309], ["N", 0.8333, 1.0, 0.2309], ["N", 0.6667, 0.1667, 0.2309], ["N", 0.8333, 0.5, 0.2309], ["N", 0.0, 0.8333, 0.2309], ["N", 1.0, 0.3333, 0.2309], ["H", 0.3333, 1.0, 0.2522], ["H", 0.1667, 0.1667, 0.2522], ["H", 0.3333, 0.5, 0.2522], ["H", 0.5, 0.8333, 0.2522], ["H", 0.6667, 0.6667, 0.2522], ["H", 0.6667, 0.1667, 0.2522], ["H", 0.8333, 0.5, 0.2522], ["H", 0.0, 0.8333, 0.2522], ["H", 1.0, 0.3333, 0.2522], ["O", 0.1386, 0.3719, 0.8947], ["P", 0.5514, 0.1246, 0.6995], ["Al", 0.0012, 0.2558, 0.654], ["O", 0.5348, 0.7284, 0.6165], ["Al", 0.6666, 0.1355, 0.6383], ["Al", 0.1601, 0.6938, 0.9476], ["O", 0.6934, 0.4962, 0.7214], ["O", 0.6887, 0.8869, 0.7472], ["O", 0.3248, 0.6582, 0.8714], ["Al", 0.9056, 0.0406, 0.9379], ["P", 0.1668, 0.0933, 0.8451], ["O", 0.3018, 0.7712, 0.8296], ["O", 0.5246, 0.9725, 0.9648], ["O", 0.5057, 0.4754, 0.6277], ["O", 0.9341, 0.4172, 0.8867], ["O", 0.6568, 0.3416, 0.773], ["O", 0.1227, 0.0437, 0.7033], ["O", 0.9675, 0.7649, 0.6606], ["O", 0.7143, 0.3597, 0.9612], ["Al", 0.1826, 0.0132, 0.9456], ["Al", 0.1634, 0.2216, 0.9008], ["O", 0.4909, 0.9179, 0.8613], ["P", 0.3443, 0.7981, 0.8627], ["Al", 0.3455, 0.0043, 0.6402], ["O", 0.8963, 0.5956, 0.8605], ["O", 0.2319, 0.8394, 0.7857], ["O", 0.8456, 0.2729, 0.6523], ["O", 0.2003, 0.3459, 0.781], ["P", 0.7459, 0.7849, 0.8963], ["O", 0.0859, 0.7874, 0.8285], ["P", 0.6842, 0.4176, 0.6954], ["O", 0.8921, 0.3874, 0.7585], ["O", 0.1916, 0.2062, 0.8658], ["O", 0.0228, 0.9658, 0.8447], ["Al", 0.672, 0.9825, 0.8615], ["O", 0.2519, 0.8418, 0.8779], ["P", 0.1228, 0.1905, 0.7899], ["O", 0.1679, 0.8502, 0.9596], ["O", 0.9995, 0.5685, 0.9643], ["O", 0.9781, 0.1337, 0.9074], ["Al", 0.8461, 0.4304, 0.6451], ["O", 0.2073, 0.6701, 0.6663], ["O", 0.5563, 0.3747, 0.6766], ["O", 0.9686, 0.2421, 0.8477], ["Al", 0.5421, 0.6373, 0.6451], ["O", 0.1988, 0.1707, 0.8159], ["O", 0.2826, 0.059, 0.8502], ["Al", 0.0072, 0.5561, 0.7698], ["O", 0.4859, 0.8355, 0.9202], ["O", 0.8149, 0.4865, 0.6775], ["O", 0.9693, 0.133, 0.7948], ["O", 0.4351, 0.3755, 0.7464], ["O", 0.814, 0.7899, 0.7168], ["O", 0.2169, 0.886, 0.7348], ["O", 0.1837, 0.0382, 0.9093], ["P", 0.8508, 0.7606, 0.6424], ["P", 0.8204, 0.8829, 0.7389], ["O", 0.6947, 0.3747, 0.8806], ["Al", 0.9539, 0.2656, 0.8824], ["O", 0.0936, 0.5904, 0.8027], ["O", 0.7427, 0.1372, 0.8836], ["O", 0.1593, 0.6342, 0.9161], ["O", 0.3708, 0.1732, 0.6289], ["Al", 0.9339, 0.7699, 0.847], ["Al", 0.8321, 0.5207, 0.948], ["O", 0.1636, 0.6509, 0.7497], ["O", 0.4872, 0.4988, 0.9591], ["O", 0.6719, 0.324, 0.627], ["Al", 0.8649, 0.1633, 0.8199], ["P", 0.7562, 0.2827, 0.7746], ["O", 0.8636, 0.7868, 0.8804], ["O", 0.2493, 0.9228, 0.6713], ["O", 0.8036, 0.634, 0.6223], ["Al", 0.2999, 0.0194, 0.886], ["O", 0.4177, 0.1144, 0.71], ["Al", 0.2402, 0.9835, 0.7043], ["O", 0.3942, 0.6013, 0.6659], ["Al", 0.605, 0.4485, 0.7548], ["Al", 0.6501, 0.6715, 0.9444], ["O", 0.1378, 0.4192, 0.6662], ["Al", 0.5945, 0.9724, 0.7464], ["P", 0.2466, 0.563, 0.6554], ["O", 0.3154, 0.3104, 0.9233], ["O", 0.3325, 0.7227, 0.9645], ["P", 0.3406, 0.4315, 0.9419], ["O", 0.2018, 0.8589, 0.6224], ["O", 0.2199, 0.382, 0.963], ["O", 0.3596, 0.5552, 0.925], ["O", 0.842, 0.116, 0.9606], ["O", 0.6738, 0.2751, 0.7071], ["O", 0.4151, 0.856, 0.7535], ["O", 0.6381, 0.6394, 0.9081], ["Al", 0.2627, 0.3007, 0.7499], ["O", 0.9789, 0.1402, 0.6824], ["O", 0.9249, 0.6574, 0.773], ["P", 0.2599, 0.807, 0.7545], ["O", 0.793, 0.8602, 0.9262], ["O", 0.8318, 0.7305, 0.8147], ["O", 0.8005, 0.2712, 0.804], ["O", 0.6842, 0.1378, 0.7609], ["O", 0.5503, 0.1171, 0.6675], ["O", 0.061, 0.228, 0.6226], ["P", 0.85, 0.4912, 0.8843], ["P", 0.4839, 0.8338, 0.9506], ["O", 0.7168, 0.7263, 0.6587], ["O", 0.9303, 0.0453, 0.7317], ["O", 0.1508, 0.2691, 0.7207], ["O", 0.2461, 0.5619, 0.6231], ["O", 0.779, 0.6434, 0.962], ["O", 0.721, 0.0078, 0.8276], ["O", 0.4645, 0.1122, 0.8986], ["O", 0.9053, 0.8959, 0.6252], ["O", 0.6781, 0.6068, 0.7736], ["O", 0.8748, 0.8546, 0.7684], ["O", 0.8574, 0.561, 0.9129], ["O", 0.6785, 0.848, 0.8791], ["Al", 0.5178, 0.3331, 0.6403], ["O", 0.5854, 0.0188, 0.7112], ["P", 0.1698, 0.7405, 0.8129], ["P", 0.8259, 0.7077, 0.7835], ["Al", 0.2331, 0.5502, 0.9002], ["O", 0.7451, 0.0603, 0.6195], ["O", 0.1632, 0.126, 0.7656], ["O", 0.3217, 0.14, 0.9636], ["P", 0.0484, 0.1261, 0.7087], ["Al", 0.1152, 0.7478, 0.6512], ["O", 0.9939, 0.5557, 0.6277], ["Al", 0.6307, 0.2016, 0.8895], ["O", 0.5863, 0.7782, 0.9638], ["O", 0.0255, 0.0105, 0.9592], ["O", 0.493, 0.0168, 0.623]]}, "definitions": "The barrier for holes is the channel's valence edge less the insulator's, and that for electrons is the insulator's conduction edge less the channel's. By our own rule, the glass's valence edge passes over one filled level for every 20 anions, which in oxides usually puts it 0.2 to 0.7 eV under the highest, and with nitrogen can put it further. Its conduction edge passes over up to as many empty levels that are spread over fewer than ten atoms.", "run_times": ["r²SCAN and HSE06 on the channel's crystal (4 atoms): 11 s on 16 vCPUs (Intel Xeon).", "melt, quench and vibrations of the glass with PET-MAD, 6 runs (116 atoms): 2,844 to 3,034 s each on 4 vCPUs (AMD EPYC).", "r²SCAN relaxation of the glass in the DFT code, with no result: 338 s on 16 vCPUs (AMD EPYC).", "r²SCAN relaxation of the glass in the DFT code, 5 runs (116 atoms): 113 to 223 s each on 16 vCPUs (AMD EPYC).", "levels of the glass in the DFT code, once with HSE06 and twice with dielectric-dependent PBE0, 5 runs (116 atoms): 289 to 526 s each on 16 vCPUs (AMD EPYC, Intel Xeon).", "melt and quench of the insulator on the channel with PET-MAD, 10 runs (299 atoms): 737 to 2,264 s each on 16 vCPUs (AMD EPYC, Intel Xeon).", "r²SCAN relaxation of the stack in the DFT code, 10 runs (389 atoms): 384 to 886 s each on 16 vCPUs (AMD EPYC, Intel Xeon)."]}